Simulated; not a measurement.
{"formula": "Nb3Te4", "space_group": "P6_3/m", "property": "surface energy and work function", "of": {"face": "(1 0 -1 0)", "terminations": ["Nb, with Te at 0.35 Å beneath it as cut", "Te, with 2 Te at 0.58 Å beneath it as cut"]}, "method": {"name": "r²SCAN+rVV10 on a slab", "program": "dft", "known_error": "In our r²SCAN tests, work functions were 0.2 eV too low on average and up to 0.7 (37 faces of 16 crystals), and five elements' mean surface energies within 21% of measurement; compounds' are untested."}, "notes": ["The surface stress is rough: in our test on one face of a metal, it went from 0.8 to 1.9 N/m with the mesh and the thickness.", "The cut breaks 10.2 Nb–Te (2.90 to 3.00 Å) bonds per nm², for the two new faces together.", "The slab's two sides differ, so its energy and stress are their means, and any pair of numbers is in the order of the terminations.", "The slab is bare and stoichiometric. A learned potential (PET-OMat) chose its cut and starting positions, from which r²SCAN+rVV10 relaxed it, with its middle held. A reconstruction may have been missed, and no other thickness was tried.", "The values leave out spin–orbit coupling."], "caution": "The crystal's structure or ground state is in some doubt; see the notes after the results.", "values": {"mean_surface_energy_J_per_m2": 0.65, "work_function_eV": [3.68, 4.74], "mean_tensile_surface_stress_averaged_over_directions_N_per_m": 0.9, "outer_atoms_move_out_from_slab_middle_A": [{"Nb": -0.15}, {"Te": 0.02}]}, "structure": {"cell": {"a": 10.732, "c": 3.65}, "sites": [["Nb", "6h", 0.4889, 0.1019, 0.25], ["Te", "2c", "1/3", "2/3", 0.25], ["Te", "6h", 0.3368, 0.2723, 0.25]], "relaxed_in": "r²SCAN+rVV10", "starting_structure": "a measured one from the Crystallography Open Database", "slab": {"atoms": 28, "thickness_A": 18.6, "surface_cell": {"a": 3.65, "b": 10.73, "gamma": 90.0}}}, "ground_state": {"method": "r²SCAN+rVV10", "program": "dft", "energy_above_hull_meV_per_atom": 0, "magnetic_order": "none"}, "notes_on_the_results": {"notes": ["The remaining notes are on the crystal's structure and ground state.", "Learned potentials relaxed some other structures of this formula and put them higher, and DFT didn't calculate them, so one may still be lower."]}, "run_times": {"this_property": ["The learned potential PET-OMat, first guess at the structure, which DFT may not use (14 atoms): 10 s on 4 vCPUs (AMD EPYC).", "The learned potential PET-OMat, screening and relaxations of candidate slabs, 3 runs (at most 112 atoms): from 90 s (1 face) to 3.5 min (10 faces) on 16 vCPUs, summing to 7.0 min.", "r²SCAN+rVV10 relaxation in a fixed cell, 3 runs (cell with vacuum, 5 steps): from 8.4 min (28 atoms, 20 k-points) to 33 min (42 atoms, 20 k-points) on 16 vCPUs, summing to 51 min.", "r²SCAN+rVV10 single point, 6 runs: from 26 s (14 atoms, 630 k-points) to 12 min (42 atoms, 30 k-points, cell with vacuum) on 16 vCPUs (AMD EPYC), summing to 18 min.", "Together these used 20 vCPU-hours.", "These runs were for 3 cuts of its faces together."]}}